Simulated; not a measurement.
{"series": "Permittivity and gap: perovskite SrTiO₃ with 1 Sc for Ti and 1 M for Ti in 8 formula units, in the lowest arrangement found, stress-free", "what_changes": "M", "about": "These values are gathered from the members' own records, and the series may have further members that aren't given here. A pair of members is compared in the methods that have both. The methods disagree on it if two put it in opposite orders, each by more than any stated margin, and it's otherwise too close to tell if one is within that margin. Signs are counted likewise. A percentage is null where the mean size is within the margin. Agreement between methods doesn't show that they're right.", "quantities": [{"quantity": "1000 over the mean static permittivity", "methods_and_checks": ["DFT in VASP at 0 K, in small ordered cells, from structures that the learned potential PET-MAD proposed. Each functional has its own relaxations. A ferroelectric cell's permittivity is that of one frozen domain. So a dopant or strain that makes it more polar can lower it here, and yet raise it at room temperature, by bringing the Curie point nearer. No such permittivity has a check against measurements. Of the checks against measurements that bear on such cells, r²SCAN+rVV10 passed 2 and missed 3, as the members' records say. It missed the check of changes with doping and alloying. A doped cell is one arrangement in one shape of cell, either of which can decide the sign of a change. Undoped SrTiO₃ is slightly ferroelectric here in r²SCAN+rVV10 and PBEsol, but not in the LDA, so a change that undoes this can raise its permittivity. The real crystal isn't polar even when cold, because of its ions' quantum motion, which is left out here."], "members": [{"member": "Nb", "note": "As the cell repeats, its added Nb and Sc atoms form endless rows of sites under 4 Å apart. By formal charges, its ions' shifts give a polarisation in µC/cm² of 11.4 in r²SCAN+rVV10, 13.6 in PBEsol and 7.6 in the LDA. Its own record lists a doubt.", "r²SCAN+rVV10": 5.4, "PBEsol": 6.2}, {"member": "Ta", "note": "As the cell repeats, its added Ta and Sc atoms form endless rows of sites under 4 Å apart. Its own record lists a doubt.", "r²SCAN+rVV10": 6.0, "PBEsol": 6.2}]}, {"quantity": "the permittivity between fields of ±1 MV/cm along the most polarisable axis", "methods_and_checks": ["DFT in VASP at 0 K, in small ordered cells, from structures that the learned potential PET-MAD proposed. Each functional has its own relaxations. Of the checks against measurements that bear on such cells, r²SCAN+rVV10 passed none and missed 1, as the members' records say. A doped cell is one arrangement in one shape of cell, either of which can decide the sign of a change."], "members": [{"member": "Nb", "note": "As the cell repeats, its added Nb and Sc atoms form endless rows of sites under 4 Å apart. The field switches it in r²SCAN+rVV10 and PBEsol. Its own record lists a doubt.", "r²SCAN+rVV10": 186.0, "PBEsol": 204.0, "LDA": 169.0}, {"member": "Ta", "note": "As the cell repeats, its added Ta and Sc atoms form endless rows of sites under 4 Å apart. The field switches it in r²SCAN+rVV10 and PBEsol. Its own record lists a doubt.", "r²SCAN+rVV10": 161.0, "PBEsol": 179.0}]}, {"quantity": "the gap, in eV", "methods_and_checks": ["DFT in VASP at 0 K, in small ordered cells, from structures that the learned potential PET-MAD proposed. Each functional has its own relaxations, but for the hybrids and any G₀W₀, which are on the r²SCAN+rVV10 structures. Of the checks against measurements that bear on such cells, HSE06 passed 1 and missed none, as the members' records say. A doped cell is one arrangement in one shape of cell, either of which can decide the sign of a change."], "members": [{"member": "Nb", "note": "As the cell repeats, its added Nb and Sc atoms form endless rows of sites under 4 Å apart. Its own record lists a doubt.", "r²SCAN+rVV10": 2.24, "PBEsol": 1.91, "LDA": 1.79, "HSE06": 3.32, "dielectric-dependent hybrid": 3.37}, {"member": "Ta", "note": "As the cell repeats, its added Ta and Sc atoms form endless rows of sites under 4 Å apart. Its own record lists a doubt.", "r²SCAN+rVV10": 2.33, "PBEsol": 1.98, "LDA": 1.89, "HSE06": 3.44, "dielectric-dependent hybrid": 3.51}], "agreement": {"margin": 0.02, "all methods": {"on_each_member's_sign": {"agree": 2, "disagree": 0}, "on_each_pair's_order": {"agree": 1, "disagree": 0}}, "PBEsol against r²SCAN+rVV10": {"on_each_member's_sign": {"agree": 2, "disagree": 0}, "on_each_pair's_order": {"agree": 1, "disagree": 0}, "mean_difference": -0.34, "mean_absolute_difference_as_percent_of_the_mean_size": 14.9, "mean_absolute_difference_in_changes_between_members_as_percent_of_their_mean_size": 22.2}, "LDA against r²SCAN+rVV10": {"on_each_member's_sign": {"agree": 2, "disagree": 0}, "on_each_pair's_order": {"agree": 1, "disagree": 0}, "mean_difference": -0.445, "mean_absolute_difference_as_percent_of_the_mean_size": 19.5, "mean_absolute_difference_in_changes_between_members_as_percent_of_their_mean_size": 11.1}, "HSE06 against r²SCAN+rVV10": {"on_each_member's_sign": {"agree": 2, "disagree": 0}, "on_each_pair's_order": {"agree": 1, "disagree": 0}, "mean_difference": 1.09, "mean_absolute_difference_as_percent_of_the_mean_size": 47.9, "mean_absolute_difference_in_changes_between_members_as_percent_of_their_mean_size": 33.3}, "dielectric-dependent hybrid against r²SCAN+rVV10": {"on_each_member's_sign": {"agree": 2, "disagree": 0}, "on_each_pair's_order": {"agree": 1, "disagree": 0}, "mean_difference": 1.15, "mean_absolute_difference_as_percent_of_the_mean_size": 50.5, "mean_absolute_difference_in_changes_between_members_as_percent_of_their_mean_size": 55.6}}}]}